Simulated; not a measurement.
{"formula": "Ba2FeScAsO3", "space_group": "P4/nmm", "property": "magnetic ordering temperature, exchange couplings and magnons", "method": {"name": "r²SCAN fit to collinear orders' energies, with a classical Monte Carlo", "program": "The DFT code and UppASD 6.0.2", "known_error": "On insulators in our tests, it came within a quarter of the measured ordering temperature for 8 of 17, and was mostly too high."}, "notes": ["These values belong to the calculated collinear order, which may well not be the real one, and another order would have others.", "The couplings are from the energies of collinear orders, with the relaxed crystal held. 13 runs were made, in cells of up to 32 atoms. The k-meshes have 32 to 64 points. The order's distortion, which is averaged out of the structure, is left out of these runs too. It lowers the calculated order, so the model can understate that order's stability and its ordering temperature.", "The Curie–Weiss temperature is much rougher than an ordering temperature, and can have the wrong sign where couplings compete.", "With the same couplings, quantum spins S would have mean-field and Curie–Weiss temperatures (S + 1)/S times as large as these classical ones.", "For Cr, Mn, Fe and Ni, r²SCAN's couplings are about 1.2 to 2.2 times too strong (judging by Alaei et al., arXiv:2504.15764). Classical spins order too low, which partly hides that in the temperature.", "The remaining notes are on the crystal's structure and ground state.", "In square sheets of Fe in tetrahedra, r²SCAN gives moments that are too large, and often a gap. Real crystals with such sheets are mostly metals, with smaller moments or, as in FeSe and LiFeAs, no magnetic order.", "r²SCAN can choose the wrong magnetic order, or give one to a crystal that really has none."], "caution": "Some of these results are doubtful; see the notes after them.", "structure": {"origin_choice": 2, "cell": {"a": 4.147, "c": 16.851}, "sites": [["Ba", "2c", 0.25, 0.25, 0.1878], ["Ba", "2c", 0.25, 0.25, 0.4144], ["Fe", "2a", 0.75, 0.25, 0], ["Sc", "2c", 0.25, 0.25, 0.6889], ["As", "2c", 0.25, 0.25, 0.9198], ["O", "2c", 0.25, 0.25, 0.5718], ["O", "4f", 0.75, 0.25, 0.2914]], "relaxed_in": "r²SCAN", "starting_structure": "a calculated one from the Materials Project"}, "values": {"neel_temperature_K": null}, "measured": ["Measurements find no magnetic order, down to 4.2 K, by Mössbauer spectroscopy, on a polycrystal (Tegel et al., arXiv:0904.0479, 2009)."], "ground_state": {"method": "r²SCAN", "program": "dft", "energy_above_hull_meV_per_atom": 0, "magnetic_order": "antiferromagnetic"}, "notes_on_the_results": {"notes": ["Those differ slightly, which adds to the error of any difference between the runs, and can by itself fail a check.", "None of the figures below is given as a value, since r²SCAN gives its sheets of Fe a gap and moments that are probably false, and with those it orders FeTe at ten times its measured temperature.", "They are fitted to E = −Σ J e·e over pairs of unit vectors, so a positive J favours parallel spins. There are 4 couplings, out to 16.9 Å, which take in those of longer bonds. Of the couplings, 1 is too small to tell from none, and taken as none. The fit has no separate term for one bond within that reach, at 6.56 Å, so its coupling is either missing or taken in by others. The fit misses the energies by 1.4 meV per spin, where those energies span 360 meV per spin. The spins are Fe 3.5 μB, by the orders' net moments.", "The chief couplings in meV, each with the first atom's number of such neighbours and how their spins lie: Fe–Fe −44.3 (4 at 2.93 Å, half opposed), −68.8 (4 at 4.15 Å, opposed), +7.5 (4 at 5.86 Å, parallel).", "All of one atom's couplings add up to: Fe +305 meV. In such a sum each counts as positive where it favours this order. In the model, parallel spins lie 364 meV per spin above this order, with the structure held.", "In the model this order is stable against every small turn, so no spiral, canting or other order lies lower.", "In a classical Monte Carlo (UppASD) it orders at 526 K, against 1180 K in mean field. In one direction its order has next to no stiffness, since its layers or chains are hardly coupled or since couplings cancel, and a lone layer or chain of such spins never quite orders. So the Monte Carlo's figure is only an estimate: the temperature at which the order spreads across the finite sample that was simulated, or across one of its layers. Whether and where the real crystal orders would depend on its anisotropy and on quantum fluctuations, which are left out. The Curie–Weiss temperature is −1630 K for these classical spins.", "Magnons, by UppASD's linear spin-wave theory without anisotropy: their band is 224 meV wide, and the lowest branch's long waves travel at up to 71 km/s. Another branch, with little or no gap, reaches 99 km/s, by the same theory in our own scripts. The second is taken as the magnons' speed.", "The remaining notes are on the crystal's structure and ground state.", "In its magnetic order, a distortion strains the crystal by up to 0.5%, which is averaged out in the structure that is given."]}, "run_times": {"this_property": ["r²SCAN single point, 8 runs (32 atoms, spin-polarised): from 13 s (32 k-points) to 35 s (40 k-points) on 16 vCPUs (AMD EPYC), summing to 3.0 min.", "r²SCAN single point, 2 runs (16 atoms, 64 k-points, spin-polarised): 16 to 38 s each on 4 vCPUs (AMD EPYC).", "r²SCAN single point, 3 runs (32 atoms, spin-polarised): from 19 s (49 k-points) to 53 s (40 k-points) on 16 vCPUs (AMD EPYC), summing to 99 s.", "UppASD, classical Heisenberg Monte Carlo temperature scan with the model's ground state and spin waves (4 spins and 24 couplings per cell, supercells of some thousands of spins): 38 s on 16 vCPUs (AMD EPYC).", "Together these used 88 vCPU-minutes."]}}